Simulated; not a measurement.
{"formula": "KTlSe", "space_group": "P2_1/m", "property": "relaxed structure and formation energy", "method": {"name": "r²SCAN+rVV10", "program": "our DFT code"}, "notes": ["A learned potential took the relaxation's first steps, and DFT finished it. No distortion of lower symmetry was looked for, except any that an order of spins or orbitals brings, so the crystal may be unstable against one.", "The values with spin–orbit coupling rest on a further run, with no atom moved. All the others leave it out. In our tests on six compounds, our DFT code and VASP differed by 0.01 eV per atom on average in the coupling's effect on the formation energy.", "The hull is built from a list of measured and predicted phases of these elements, in the same method. Most of those were relaxed by a learned potential and then loosely by DFT, which in a few left the potential's cell as it was.", "Without spin–orbit coupling, which lowers free atoms of Tl, Pb, Bi and Po, the cohesive energy is too high.", "The formation energy is relative to bcc K, hcp Tl and trigonal Se.", "Our list of phases has no other structure of this formula, so none was compared.", "The gap in r²SCAN+rVV10 is typically 20 to 30% too narrow, by our tests.", "With spin–orbit coupling a gap in r²SCAN+rVV10 is usually too narrow, so it needn't be nearer the real one than the gap without."], "values": {"formation_energy_eV_per_atom": -0.879, "energy_above_hull_meV_per_atom": 0, "cohesive_energy_eV_per_atom": 2.87, "band_gap_eV": 1.69, "gap_is_direct": false, "least_direct_gap_eV": 1.87, "density_g_per_cm3": 5.31, "volume_Å3_per_atom": 33.61, "magnetic_order": "none", "formation_energy_with_spin_orbit_eV_per_atom": -0.853, "band_gap_with_spin_orbit_eV": 1.58, "least_direct_gap_with_spin_orbit_eV": 1.77, "dimensions_of_bonding": 3, "is_polar": false, "nearest_neighbours_Å": {"Tl–Se": 2.91, "K–Se": 3.25}, "neighbours": {"K": "4 Se (2 at 3.25, 1 at 3.27 and 1 at 3.29 Å) and 3 Tl (2 at 3.64 and 1 at 3.66 Å) [KSe₄, with angles of 90, 100, 104 and 147°]", "Tl": "3 Se (1 at 2.91 and 2 at 3.05 Å) and 3 K (2 at 3.64 and 1 at 3.66 Å)", "Se": "3 Tl (1 at 2.91 and 2 at 3.05 Å) and 4 K (2 at 3.25, 1 at 3.27 and 1 at 3.29 Å)"}, "lowest_mixture_of_other_formulas": [{"formula": "K2Se", "space_group": "Fm-3m", "share_of_atoms": 0.5, "formation_energy_eV_per_atom": -1.292, "structure_is_from": "the Materials Project"}, {"formula": "Tl2Se", "space_group": "P3", "share_of_atoms": 0.5, "formation_energy_eV_per_atom": -0.424, "structure_is_by_analogy": true}], "energy_above_that_mixture_meV_per_atom": -21}, "structure": {"cell": {"a": 6.293, "b": 4.579, "c": 7.654, "beta": 113.88}, "sites": [["K", "2e", 0.2113, 0.25, 0.4018], ["Tl", "2e", 0.2161, 0.25, 0.9247], ["Se", "2e", 0.6452, 0.25, 0.2698]], "relaxed_in": "r²SCAN+rVV10", "before_relaxation": {"source": "a calculated one from the Open Quantum Materials Database", "space_group": "P2_1/m", "cell": {"a": 6.379, "b": 4.733, "c": 7.836, "beta": 112.72}, "sites": [["K", "2e", 0.2157, 0.25, 0.4101], ["Tl", "2e", 0.2254, 0.25, 0.929], ["Se", "2e", 0.6496, 0.25, 0.2716]]}}, "notes_on_the_results": {"notes": ["Through its 3 Se, Tl shares edges with 2 Tl, and corners with 2 Tl (Tl–Se–Tl 98°). That count leaves out K.", "The relaxed crystal is itself among the listed phases, one from OQMD.", "No moments survive from a start with parallel spins.", "The band gap is indirect, from a point near k = (0.02, 0.2, −0.42) to a point near k = (0.16, 0, 0.2). The least direct gap lies at a point near k = (0.15, 0, 0.2). Here k is in the reciprocal axes of the conventional cell."], "on_the_method": {"known_error": "On compounds with a large volume per atom in our tests, it missed measured formation enthalpies by 0.06 eV per atom and volumes by 1.7% on average. Its competing phases and elements may have used any of our builds. Put on one zero, their energies agreed within 0.13 meV per atom in nine of ten, but about one magnetic run in fifty ended in another state."}}, "run_times": {"relaxation_and_ground_state": ["The learned potential PET-MAD, first guess at the structure, which DFT may not use (6 atoms): 14 s on 4 vCPUs (AMD EPYC).", "Our DFT code, r²SCAN+rVV10 single point, 3 runs (6 atoms): from 7 s (36 k-points) to 20 s (48 k-points, spin-polarised) on 4 vCPUs, summing to 42 s.", "Our DFT code, r²SCAN+rVV10 relaxation (6 atoms, 48 k-points, 6 steps): 12 s on 4 vCPUs (AMD EPYC).", "Our DFT code, r²SCAN+rVV10 single point with band energies (6 atoms, 48 k-points, bands at 121 k-points): 8 s on 16 vCPUs (Intel Xeon).", "Our DFT code, r²SCAN+rVV10 single point with band energies, 2 runs (6 atoms, 48 k-points): 13 s (bands at 61 k-points) and 17 s (bands at 52 k-points) on 4 vCPUs.", "Our DFT code, r²SCAN+rVV10+SOC single point with band energies, 2 runs (6 atoms, 36 k-points): 7 s (bands at 14 k-points) and 7 s (with a search for the band edges over many further k-points) on 16 vCPUs.", "Together these used 12 vCPU-minutes."]}}